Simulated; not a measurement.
{"formula": "MnV(PO4)2", "space_group": "P1", "property": "Bader charges", "method": {"name": "r²SCAN+U (U = 1.7 eV on Mn and 1 eV on V), with Bader's analysis of the density", "program": "our DFT code", "known_error": "In our tests on over 100 crystals, our DFT code's and VASP's mean charges of an element differed by 0.01 e in the median, and by about 0.3 e at most, in perchlorates, where our DFT code's match a calculation with all the electrons."}, "notes": ["Sites are numbered by element in the order of the structure's list, and are given only where an element's atoms differ by 0.05 e or more.", "A Bader charge is not an oxidation state: in a salt it's usually smaller, and in an alloy it also counts how the atoms share the space.", "Our own script averages the atoms' charges, and gives any maximum of the density on a bond between two like atoms of a non-metal or metalloid to those atoms.", "The remaining notes are on the crystal's structure and ground state.", "In our tests on oxides, the gap in r²SCAN with a U missed measured ones by 0.5 eV on average, and was about as often too wide as too narrow.", "r²SCAN+U can choose the wrong magnetic order, or give one to a crystal that really has none.", "With a U, an order of the d orbitals can distort a crystal far more than it really does."], "caution": "The crystal's structure or ground state is in some doubt; see the notes after the results.", "values": {"mean_charges_e": {"Mn": 1.75, "V": 2.24, "P": 3.9, "O": -1.48}, "charges_of_unlike_sites_e": {"Mn1": 1.99, "Mn2": 1.63, "Mn3": 1.64, "V1": 2.09, "V2": 2.32, "V3": 2.32, "O1": -1.39, "O2": -1.51, "O3": -1.47, "O4": -1.52, "O5": -1.53, "O6": -1.51, "O7": -1.48, "O8": -1.43, "O9": -1.5, "O10": -1.47, "O11": -1.52, "O12": -1.43, "O13": -1.49, "O14": -1.47, "O15": -1.48, "O16": -1.38, "O17": -1.42, "O18": -1.48, "O19": -1.48, "O20": -1.48, "O21": -1.43, "O22": -1.54, "O23": -1.49, "O24": -1.47}, "mean_basin_volumes_Å3": {"Mn": 10.3, "V": 7.1, "P": 2.8, "O": 15.2}}, "structure": {"cell": {"a": 8.428, "b": 8.505, "c": 8.506, "alpha": 119.11, "beta": 119.5, "gamma": 90.43}, "sites": [["Mn", "1a", 0, 0, 0], ["Mn", "1a", 0.1381, 0.8585, 0.709], ["Mn", "1a", 0.6389, 0.3547, 0.7112], ["V", "1a", 0.2806, 0.7132, 0.4281], ["V", "1a", 0.493, 0.498, 0.0001], ["V", "1a", 0.7826, 0.2096, 0.4199], ["P", "1a", 0.0924, 0.3145, 0.9199], ["P", "1a", 0.1843, 0.3988, 0.5073], ["P", "1a", 0.3864, 0.8953, 0.209], ["P", "1a", 0.6006, 0.1046, 0.9203], ["P", "1a", 0.6793, 0.6002, 0.4946], ["P", "1a", 0.8859, 0.8143, 0.2068], ["O", "1a", 0.0185, 0.3508, 0.5254], ["O", "1a", 0.0515, 0.8054, 0.3903], ["O", "1a", 0.0855, 0.1218, 0.8971], ["O", "1a", 0.1239, 0.4747, 0.1281], ["O", "1a", 0.1614, 0.2448, 0.3032], ["O", "1a", 0.1896, 0.5917, 0.5348], ["O", "1a", 0.2214, 0.9062, 0.0259], ["O", "1a", 0.2526, 0.3512, 0.8913], ["O", "1a", 0.3326, 0.8682, 0.3409], ["O", "1a", 0.3798, 0.4274, 0.7011], ["O", "1a", 0.4069, 0.9432, 0.7503], ["O", "1a", 0.4499, 0.7336, 0.0938], ["O", "1a", 0.5211, 0.6605, 0.5206], ["O", "1a", 0.5518, 0.0889, 0.3758], ["O", "1a", 0.5783, 0.2707, 0.8893], ["O", "1a", 0.6255, 0.5278, 0.2626], ["O", "1a", 0.6459, 0.1709, 0.1458], ["O", "1a", 0.6981, 0.4347, 0.5264], ["O", "1a", 0.7236, 0.6194, 0.0391], ["O", "1a", 0.7608, 0.0488, 0.8953], ["O", "1a", 0.8204, 0.9732, 0.3227], ["O", "1a", 0.8717, 0.7573, 0.6534], ["O", "1a", 0.8951, 0.2849, 0.7273], ["O", "1a", 0.9398, 0.8454, 0.076]], "relaxed_in": "r²SCAN+U (U = 1.7 eV on Mn and 1 eV on V)", "starting_structure": "a calculated one from the Materials Project"}, "ground_state": {"method": "r²SCAN+U", "program": "our DFT code", "energy_above_hull_meV_per_atom": 17, "magnetic_order": "antiferromagnetic", "kind_of_order_is_decided_in_this_method": false}, "notes_on_the_results": {"notes": ["The remaining notes are on the crystal's structure and ground state.", "The crystal's relaxation began in space group R3 with 36 atoms in the primitive cell, and didn't keep that symmetry.", "The magnetic order is undecided, since the lowest states are too close to rank with confidence."]}, "run_times": {"this_property": ["Our DFT code, r²SCAN+U single point with Bader charges (72 atoms, 72 k-points, spin-polarised): 10 min on 32 vCPUs (AMD EPYC)."]}}